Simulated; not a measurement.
{"formula": "Mn6Ga5Al", "space_group": "Cmmm", "property": "altermagnetism and spin splitting", "method": {"name": "r²SCAN", "program": "dft", "known_error": "Its classing of a given order agreed with a second analysis for all 137 antiferromagnets in our tests, so it is as sure as the calculated order and structure."}, "notes": ["The remaining notes are on the crystal's structure and ground state.", "r²SCAN can give a metal moments that are too large, or that the real one lacks, and can choose the wrong order.", "r²SCAN's large moments on Mn made several metals' volumes over 5% too large in our tests."], "caution": "The crystal's structure or ground state is in some doubt; see the notes after the results.", "values": {"is_altermagnet": false, "largest_spin_moment_within_a_sphere_μB": 3.41, "best_other_order_less_best_altermagnet_meV_per_magnetic_atom": -216}, "structure": {"cell": {"a": 3.925, "b": 11.781, "c": 7.306}, "sites": [["Mn", "4k", 0, 0, 0.2488], ["Mn", "8n", 0, 0.333, 0.2502], ["Ga", "2b", 0.5, 0, 0], ["Ga", "4i", 0, 0.1666, 0], ["Ga", "4j", 0, 0.1647, 0.5], ["Al", "2c", 0.5, 0, 0.5]], "relaxed_in": "r²SCAN", "starting_structure": "a calculated one from the Alexandria database"}, "ground_state": {"method": "r²SCAN", "program": "dft", "energy_above_hull_meV_per_atom": 0, "magnetic_order": "antiferromagnetic"}, "notes_on_the_results": {"notes": ["In the calculated order, spins are parallel out to 2.78 Å, and opposed in all of the Mn1–Mn1 pairs at 3.63 Å and in all of the Mn2–Mn2 pairs at 3.65 Å. An element's sites are numbered as they come in the structure. The real crystal's pattern can be another.", "It isn't an altermagnet, since an inversion takes one spin's atoms to the other's, which makes the two spins' bands the same at every k-point. Of the orders that were searched, the best altermagnet lies 216 meV per Mn higher. That compares the best order of each sort on the structure and k-points of the search's rougher runs, and so leaves out what each gains by relaxing.", "The remaining notes are on the crystal's structure and ground state.", "Against the structure on which the magnetic orders were first compared, the lowest one's relaxation strains the crystal by up to 3.4%."]}}